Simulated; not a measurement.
{"step": "N2H4* → 2 NH2*", "covered_by": "(EtCp)*, 2 in the cell, or 1.2 a nm²", "abbreviations": {"EtCp": "ethylcyclopentadienyl, C7H9"}, "face": "Ir(111)", "about": "Part of a network of reactions for the thermal atomic layer deposition of Ir on itself. The slab was cut from the crystal at rev-vdW-DF2's lattice (a = 3.859 Å), and is 11.1 Å thick, with its lowest 67% of atoms held. In rev-vdW-DF2's tests of this slab with Cl, CO and an adatom, a finer k-mesh than the energies' moved an energy of adsorption by up to 0.02 eV (1.0%), a wider cell (where the site was the same) by 0.05 eV (2.3%), and more held layers by 0.06 eV (2.9%), where the percentages are of those energies' mean size.", "method": "Plane-wave PAW DFT in our DFT code. rev-vdW-DF2 made the structures and vibrations, from starts that learned potentials proposed, and r²SCAN+rVV10, optB88-vdW and RPBE are single points on those structures. optB88-vdW is close kin to rev-vdW-DF2, so their agreement shows little. RPBE has no dispersion, so it binds large fragments too weakly, to the slab and to each other. A star marks what is adsorbed. Energies are electronic, with no zero-point energy unless they say so. PET-MAD ran with D3 dispersion. The slab is Ir150, with its lowest 100 atoms held, in a cell of 1.61 nm² by 30 Å, with a dipole correction. Its k-mesh is 2×2 shifted for structures and 3×3 shifted for energies, which are extrapolated from a Gaussian smearing of 0.2 eV. Each energy had a search for lower electronic states. rev-vdW-DF2's also tested for a magnet, and the other methods have spin only where it found one. In a bond or a structure the slab's atoms are marked (s) and the layer's (l), and z is from the slab's highest atom under the layer alone. Atoms count as bonded within 1.22 times the sum of their covalent radii plus 0.1 Å, and hollows of different stacking aren't told apart. Wavenumbers are with the slab held still, so by the reduced mass the stretch of a bond to one of its atoms is too low, by up to about half where that atom is much the lighter. The layer is held still too, so the stretch of a heavy atom's bond to one of its light atoms can be several times too low. The layer's copies are spectators, and whatever the equation names is added to them. Every structure has that same count, which stay whole on the slab but are arranged anew, and its energy is taken against the layer alone, as its own search arranged it, which needn't be the lowest way. What is added can squeeze the spectators into the rest of a small cell, which can cost more than on a wide face at this coverage. Only a metal atom that is added, bare or in a complex, may bond to spectators, and not if one of its ligands is their like. Any other bond to one counts as another species, and so as another step. Whether such a layer would form, or last at a process's temperature, isn't tested here. Each reactant and product is at its lowest found, in a cell of its own with the whole layer.", "the_layer_alone_in_rev-vdW-DF2": {"copies_by_their_bonds": {"C to 1 Ir (×5)": 2}}, "search": "The learned potential PET-MAD began 18 scans and 40 guesses with the bonds half made, tried tops in 64 further arrangements of the spectators, and refined the lowest. DFT tried 3 of its lowest paths, and a lower one may exist. Moves between sites, of the spectators too, are taken to be faster than the step.", "known_errors": ["Against 15 barriers of small molecules on Ru, Rh, Ir and NiAl, derived from measurements (three are those of functionals that match molecular beams, one of them RPBE), the mean absolute error was 0.41 eV (46% of the mean size) in rev-vdW-DF2, 0.50 (55%) in r²SCAN+rVV10, 0.35 (39%) in optB88-vdW and 0.16 (18%) in RPBE. On average rev-vdW-DF2 put the 7 from the gas 0.56 eV (77%) too low, the 5 splittings on the surface 0.29 eV (31%) too low and the 3 recombinations 0.28 eV (22%) too high. In rev-vdW-DF2, 29 differences between them of over 0.2 eV (0.87 on average) were 58% off, and 86% had the right sign. So rev-vdW-DF2 missed our pass mark (0.2 eV and 25%, with differences under 50% off and 85% right in sign). RPBE met it. Trends between faces are barely tested. No measured case had a halogen, a precursor or a large ligand, or was on Mo or a silicide.", "That check is of clean faces. Among spectators only two values were checked, water's binding among O on Ru and CO's barrier to burning among O on Rh (with 0.44 of a layer, against the measured 0.5), and the mean absolute error was 0.18 eV (20% of the mean size) in rev-vdW-DF2, 0.33 (37%) in r²SCAN+rVV10, 0.18 (21%) in optB88-vdW and 0.27 (30%) in RPBE. These are too few for a pass.", "A lower arrangement may exist. A fragment that is no step's reactant has seldom had such a start.", "Of 161 random states and tops on covered faces, a search twice as long from another seed found one lower by over 0.1 eV for 29 (18%), by 1.12 eV at most, and only a higher one for 25. It found one for 1 of the 2 that had none.", "In 14 random cases with no spin in the narrower cells, VASP's r²SCAN+rVV10 gave the saddles' heights over their two ends within 0.008 eV of this program's on average (1.0% of their mean size), and 0.04 eV at worst."], "outcome": "The top is a saddle that was converged on DFT's forces, with a negative curvature along its mode. DFT relaxations from its two sides gave the structures before and after it. Those could stop at 0.05 eV/Å, so either may be a shelf and no true minimum.", "top_above_the_reactants_eV": {"covered": {"rev-vdW-DF2": 0.34, "r²SCAN+rVV10": 0.4, "optB88-vdW": 0.35, "RPBE": 0.42, "range": "0.08 eV, 21% of their mean size (0.06 eV without RPBE)"}, "clean": {"rev-vdW-DF2": 0.23, "r²SCAN+rVV10": 0.32, "optB88-vdW": 0.18, "RPBE": 0.2}}, "top_above_the_free_molecule_eV": {"covered": {"rev-vdW-DF2": -1.06, "r²SCAN+rVV10": -1.2, "optB88-vdW": -1.04, "RPBE": -0.2, "range": "1.00 eV, 114% of their mean size (0.16 eV without RPBE)", "signs": "agree"}, "clean": {"rev-vdW-DF2": -1.5, "r²SCAN+rVV10": -1.67, "optB88-vdW": -1.46, "RPBE": -0.54}}, "top_above_the_products_eV": {"covered": {"rev-vdW-DF2": 1.41, "r²SCAN+rVV10": 1.6, "optB88-vdW": 1.39, "RPBE": 1.26, "range": "0.34 eV, 24% of their mean size (0.21 eV without RPBE)"}, "clean": {"rev-vdW-DF2": 1.4, "r²SCAN+rVV10": 1.59, "optB88-vdW": 1.36, "RPBE": 1.32}}, "reaction_energy_eV": {"covered": {"rev-vdW-DF2": -1.08, "r²SCAN+rVV10": -1.2, "optB88-vdW": -1.04, "RPBE": -0.85, "range": "0.35 eV, 34% of their mean size (0.16 eV without RPBE)", "signs": "agree"}, "clean": {"rev-vdW-DF2": -1.17, "r²SCAN+rVV10": -1.27, "optB88-vdW": -1.18, "RPBE": -1.12}}, "rise_of_the_top_from_the_clean_face_eV": {"rev-vdW-DF2": 0.44, "r²SCAN+rVV10": 0.48, "optB88-vdW": 0.43, "RPBE": 0.34, "range": "0.14 eV, 33% of their mean size (0.05 eV without RPBE)", "signs": "agree"}, "rates": {"about": "By transition-state theory, at kT/h over the highest in free energy of the top and the two sides, with no tunnelling, diffusion or count of equivalent paths. Where two fragments meet, a constant is per site, and is to be multiplied by both coverages. The adsorbate's atoms vibrate harmonically on a rigid slab, with imaginary modes and those under 50 cm⁻¹ raised to that, which understates the entropy of what is loosely bound. They leave out the layer's own vibrations and the entropy of its arrangements.", "°C": [200, 300, 400], "forward": {"rev-vdW-DF2_zero_point_change_to_the_top_eV": -0.08, "rev-vdW-DF2_prefactor_over_the_top_at_300_°C_per_s": "7.7e+11", "log10_rate_constant_per_s": {"rev-vdW-DF2": [9.2, 9.7, 10.0], "r²SCAN+rVV10": [8.5, 9.1, 9.6], "optB88-vdW": [9.0, 9.5, 9.9], "RPBE": [8.3, 8.9, 9.4], "range": [0.9, 0.8, 0.6], "range_without_RPBE": [0.7, 0.6, 0.4]}}, "backward": {"rev-vdW-DF2_zero_point_change_to_the_top_eV": -0.03, "rev-vdW-DF2_prefactor_over_the_top_at_300_°C_per_s": "1.4e+13", "log10_rate_constant_per_s": {"rev-vdW-DF2": [-1.7, 1.0, 2.8], "r²SCAN+rVV10": [-3.6, -0.6, 1.4], "optB88-vdW": [-1.4, 1.2, 3.0], "RPBE": [-0.1, 2.3, 3.9], "range": [3.5, 2.9, 2.5], "range_without_RPBE": [2.2, 1.8, 1.6]}}, "from_the_gas": {"about": "Of an ideal gas that is trapped at every collision, and then either leaves or takes this step, on 15 sites a nm². It assumes a free way to where the path begins, which may be a ready hole in the layer, so the real chance may be orders of magnitude lower.", "collisions_per_site_and_s_at_10_Pa": [14000.0, 13000.0, 12000.0], "log10_chance_per_collision_if_the_way_in_is_free": {"rev-vdW-DF2": [0.0, 0.0, 0.0], "r²SCAN+rVV10": [0.0, 0.0, 0.0], "optB88-vdW": [0.0, 0.0, 0.0], "RPBE": [-2.4, -2.7, -2.9], "range": [2.4, 2.7, 2.9], "range_without_RPBE": [0.0, 0.0, 0.0]}}}, "in_rev-vdW-DF2": {"apart": {"N2H4*": "N to 1 Ir", "NH2*": "N to 2 Ir"}, "along_the_path": {"before": {"eV_against_the_top_on_the_structures_mesh": -0.2, "parting_N1–N4_Å": 1.49, "bonded": "N to 1 Ir (×2)"}, "top": {"eV_against_the_top_on_the_structures_mesh": 0.0, "parting_N1–N4_Å": 1.84, "bonded": "N to 1 Ir (×2)"}, "after": {"eV_against_the_top_on_the_structures_mesh": -0.53, "parting_N1–N4_Å": 2.81, "bonded": "N to 1 Ir (×2)"}}, "at_the_top": {"bonds_to_the_slab_Å": {"N1–Ir(s)": [2.02], "N4–Ir(s)": [2.02]}, "own_bonds_Å": {"N1–H2": 1.03, "N1–H3": 1.03, "N4–H5": 1.03, "N4–H6": 1.03}, "bader_charge_e": 0.03, "bader_charges_e": {"N1": -0.74, "H2": 0.37, "H3": 0.38, "N4": -0.74, "H5": 0.38, "H6": 0.37}, "work_function_eV": {"the_layer_alone": 4.25, "with_it": 3.75}, "wavenumbers_cm-1": "355i 144 163 245 464 498 588 653 852 890 915 944 1421 1444 3275 3281 3400 3403", "to_the_nearest_spectators_Å": ["H6–H(l) 2.73", "N1–H(l) 3.27"], "structure_Å": "N1 0.00 0.00 1.84; H2 -0.26 0.82 2.40; H3 -0.23 -0.87 2.33; N4 1.84 0.01 1.84; H5 2.08 -0.86 2.33; H6 2.09 0.84 2.39; Ir(s) -0.44 0.05 -0.14; Ir(s) 2.27 0.06 -0.14; H(l) 2.92 3.42 2.69; H(l) -3.23 0.29 2.23"}}, "notes": ["Some of the clean face's values are from a cell of another width."], "doubts": ["The barrier to getting through the layer from the gas has no estimate here, and may be what limits this step."], "run_times": ["a search for a fragment's layers with the learned potential PET-MAD (262 atoms): 4,219 s on 16 vCPUs (AMD EPYC).", "anneals by molecular dynamics, and relaxations with a learned potential, and not DFT (182 atoms): 118 s on one shared H100.", "relaxations with a learned potential, and not DFT (182 atoms): 2 s on one shared H100.", "rev-vdW-DF2 relaxation of a slab in our DFT code, 4 runs (182 atoms): 279 to 618 s each on 16 vCPUs (AMD EPYC).", "a run of our DFT code that needed more memory, 3 runs (182 to 188 atoms): 237 to 407 s each on 16 vCPUs (AMD EPYC, Intel Xeon).", "rev-vdW-DF2 single point on a slab in our DFT code, with a search for lower electronic states, 3 runs (182 to 188 atoms): 706 to 2,561 s each on 32 vCPUs (AMD EPYC, Intel Xeon).", "a search for a fragment's poses with the learned potential PET-MAD (156 atoms): 227 s on 16 vCPUs (AMD EPYC).", "a search for a step's saddles with the learned potential PET-MAD, 2 runs (156 to 188 atoms): 2,919 to 4,261 s each on 16 vCPUs (Intel Xeon).", "a search for a fragment's poses among spectators with the learned potential PET-MAD (188 atoms): 768 s on 16 vCPUs (AMD EPYC).", "rev-vdW-DF2 search for a saddle and its ends in our DFT code, with the learned potential PET-MAD choosing the steps (188 atoms): 7,610 s on 16 vCPUs (Intel Xeon).", "r²SCAN+rVV10 single point on a slab in our DFT code, with a search for lower electronic states, 2 runs (182 to 188 atoms): 803 to 1,371 s each on 16 vCPUs (AMD EPYC, Intel Xeon).", "optB88-vdW single point on a slab in our DFT code, with a search for lower electronic states, 2 runs (182 to 188 atoms): 335 to 929 s each on 16 vCPUs (AMD EPYC, Intel Xeon).", "RPBE single point on a slab in our DFT code, with a search for lower electronic states, 2 runs (182 to 188 atoms): 271 to 711 s each on 16 vCPUs (AMD EPYC, Intel Xeon).", "rev-vdW-DF2 single point on a slab in our DFT code, with a search for lower electronic states (182 atoms): 318 s on 16 vCPUs (Intel Xeon).", "rev-vdW-DF2 force constants of an adsorbate by finite differences in our DFT code (188 atoms): 1,712 s on 16 vCPUs (AMD EPYC)."]}